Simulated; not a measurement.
{"material": "amorphous SiO₂/largely crystalline HfO₂ with an oxide layer of 75% Sn and 25% Nd", "family": "dipole layers between amorphous silica and largely crystalline hafnia", "design": {"dopant": "Sn", "codopant": "Nd", "share": 25}, "added_cations_1e14_per_cm2": {"Nd": 1.81, "Sn": 5.44}, "method": "Learned potentials made this structure. NEP89 quenched the two films, and PET-MAD relaxed them, and then, with every mass set to 25 u, melted the middle of the stack at 5000 K, held it at 3200 K for 4.5 ps, cooled it to 1400 K in 9 ps and then to 100 K, and relaxed it. r²SCAN in our DFT code at 500 eV (PAW, Γ point, dipole correction) then relaxed it for up to 12 steps, towards 0.12 eV/Å. Atoms tagged 0 stayed where the potentials put them, and those tagged 2 moved as one body. The undoped stacks' and crystalline oxides' values were calculated beforehand in our DFT code, with the same PAW files. A threshold shift is the vacuum step of a blank, which is the same stack with a layer of HfO₂, less this stack's. The learned potential is poor for open 4f shells, so it melted La in place of Nd, and only the DFT relaxation tells the two apart. There Nd is trivalent, with its 4f electrons held in the core, so their levels are left out of the gap.", "check_against_measurements": "This method missed its check: for six elements, differences between mean shifts were 0.32 V off, where 0.25 was allowed and predicting no change gives 0.44. That supports a large change's direction, and not its size. The other quantities are unchecked. No measured shift was compared for Nd. No measured shift was compared for Sn.", "limits": "There is no silicon channel, gate metal or fixed charge, and the layer was put at the interface by hand. The potentials have no explicit long-range electrostatics. PET-MAD's energies favour large dipoles more than r²SCAN's do, so it probably exaggerates differences between layers. The slab's free faces can set its gap. The melt's height is fixed by an assumed volume for each oxide, which the added thickness mostly repeats.", "note": "This is one small glass. Its step scatters from glass to glass by 0.6 to 1.2 V, depending on the layer, so only the mean of many is a prediction. A state's shares are as our DFT code divides it among the atoms, and another division would give other shares.", "caution": "Some of these results are doubtful; see the notes after them.", "zero_of_the_shifts": "The blank only adds HfO₂ to HfO₂, which should shift nothing, yet its vacuum step lies 0.26 ± 0.05 V from that of the stack with no layer, for an unknown cause. So the zero of these shifts is unsure by about that much, and those from the blank were mostly more negative than the measured ones. This layer's mean shift is negative from the blank and positive from the stack with no layer, so the calculation doesn't show which way it moves a threshold.", "threshold_shift_of_all_cells_V": {"mean": -0.174, "standard_error": 0.07, "cells": 122, "mean_from_the_stack_with_no_layer": 0.072}, "r2SCAN": {"vacuum_step_hafnia_less_silica_eV": -1.758, "slab_gap_eV": 3.151, "highest_filled_state_shares": {"O": 0.94, "Si": 0.03, "Hf": 0.0, "Sn": 0.01, "Nd": 0.02}, "lowest_empty_state_shares": {"O": 0.59, "Si": 0.02, "Hf": 0.05, "Sn": 0.33, "Nd": 0.01}, "threshold_shift_V": 0.136, "largest_force_left_eV_per_angstrom": 0.114, "dopants": {"Nd": {"effective_coordination_number": 5.39, "oxygen_bond_angstrom": 2.369, "share_of_its_oxygens_on_Si": 0.45, "share_of_its_oxygens_on_Hf": 0.55}, "Sn": {"effective_coordination_number": 4.92, "oxygen_bond_angstrom": 2.021, "share_of_its_oxygens_on_Si": 0.25, "share_of_its_oxygens_on_Hf": 0.67}}, "Si_O_Si_bridges": 43, "oxygens_on_one_Si": 10, "O_O_bonds": 0}, "structure_from_the_learned_potentials": {"cell_angstrom": [10.5, 10.5, 29.0], "elements": "O Si O Si O O O Si Si Si Si O O O O O O O Si O O O O O O O O Si Si O O O Si Si Si Si O O O O O Si O Si Si O O Si O O O Si Si Si O O Si O O O O O O O O O O Si Si O O Si O O O O Hf O Hf O Hf O O O O O O O Hf O O O O Hf O Hf Hf Hf Hf Hf O O O O O O O O Hf Hf O O O O O O O O Hf Hf O O Hf O Hf O O Hf O Hf O Hf O O Hf O Hf O Hf Hf O Hf O O Sn O Sn O O O O Sn O O Sn Nd O O O Sn O O Nd O O Sn O", "tags": "11100011011101111000110011011101001011001111000111100000000100000100000112211211111112122112122122112222121111211122211212222222211211212212112211111111111111111111111", "positions_angstrom": [[8.525, 2.741, 11.701], [4.081, 9.621, 16.196], [6.634, 2.239, 9.995], [8.991, 2.382, 6.258], [5.299, 9.043, 7.158], [9.316, 6.219, 5.172], [2.143, 3.733, 12.217], [9.495, 1.53, 11.212], [4.609, 7.704, 7.74], [2.022, 5.111, 11.309], [6.882, 2.682, 11.543], [2.099, 10.163, 10.382], [9.418, 9.768, 7.52], [0.519, 2.041, 11.133], [6.929, 5.641, 9.547], [4.663, 6.739, 13.882], [4.391, 5.138, 9.446], [3.86, 3.095, 8.046], [1.38, 1.75, 6.617], [6.755, 5.609, 5.165], [0.736, 6.076, 11.564], [4.874, 7.625, 9.309], [10.026, 8.776, 5.171], [5.055, 3.831, 5.906], [5.554, 6.804, 11.504], [8.916, 1.022, 9.761], [8.08, 2.36, 7.612], [4.219, 7.192, 12.394], [10.037, 6.826, 10.786], [8.869, 7.135, 11.858], [10.437, 7.407, 7.37], [2.287, 6.079, 16.135], [5.292, 5.45, 5.838], [2.692, 6.386, 6.189], [2.649, 0.837, 9.344], [8.342, 5.941, 8.798], [3.598, 8.736, 12.192], [9.581, 5.632, 9.749], [0.071, 2.704, 6.531], [8.96, 0.892, 5.554], [1.998, 4.576, 9.754], [2.056, 2.211, 11.644], [3.056, 8.549, 15.498], [2.366, 9.841, 12.0], [9.948, 10.167, 6.022], [8.339, 5.241, 7.357], [8.464, 3.611, 5.339], [7.589, 1.483, 8.913], [10.334, 8.18, 9.848], [2.492, 0.937, 12.605], [7.183, 9.414, 13.212], [4.161, 2.634, 6.524], [5.199, 0.071, 7.672], [8.218, 5.172, 5.738], [0.951, 0.298, 6.019], [2.693, 2.35, 5.852], [10.4, 7.28, 5.739], [2.547, 5.174, 7.282], [3.906, 0.121, 8.651], [1.132, 9.271, 12.866], [8.208, 7.57, 8.639], [5.4, 6.366, 7.205], [3.919, 6.022, 5.155], [6.625, 0.3, 8.38], [1.715, 1.569, 8.181], [3.028, 2.058, 10.352], [4.995, 1.237, 6.546], [9.597, 8.398, 8.37], [3.162, 4.442, 8.61], [3.12, 7.67, 7.083], [1.366, 6.71, 5.338], [5.482, 6.228, 9.966], [4.606, 4.209, 18.248], [1.781, 9.787, 23.841], [1.782, 6.29, 23.845], [1.484, 4.71, 18.709], [10.084, 4.669, 19.605], [1.779, 2.787, 23.841], [3.413, 0.924, 19.765], [8.205, 5.658, 19.734], [10.108, 0.874, 19.519], [3.422, 0.629, 16.321], [2.528, 2.987, 16.809], [3.066, 6.794, 19.421], [4.629, 4.139, 15.468], [4.186, 4.54, 21.831], [9.881, 1.266, 17.597], [9.435, 4.545, 21.83], [2.932, 8.038, 23.416], [2.967, 9.396, 19.896], [6.356, 1.964, 15.749], [9.439, 8.037, 21.832], [5.342, 5.987, 20.118], [2.928, 1.038, 23.414], [6.706, 1.04, 22.028], [3.382, 4.675, 19.74], [0.346, 9.788, 22.312], [5.596, 6.289, 22.316], [1.505, 8.086, 19.502], [8.495, 7.712, 19.59], [9.432, 1.044, 21.829], [1.461, 4.54, 22.027], [9.472, 9.792, 23.78], [9.47, 2.792, 23.781], [6.019, 2.904, 20.286], [9.474, 6.289, 23.787], [6.683, 8.049, 19.23], [8.987, 7.397, 17.773], [1.134, 7.849, 15.773], [6.538, 4.619, 19.067], [6.71, 4.541, 22.025], [0.216, 6.537, 20.191], [4.845, 1.356, 18.354], [0.203, 2.827, 15.822], [4.182, 1.039, 21.831], [7.033, 6.289, 23.844], [4.223, 9.79, 23.789], [6.712, 5.547, 17.312], [8.604, 2.437, 16.409], [8.177, 1.04, 23.413], [5.392, 10.117, 20.183], [4.223, 6.287, 23.784], [8.182, 8.039, 23.415], [1.466, 8.039, 22.025], [2.928, 4.537, 23.415], [7.03, 2.791, 23.842], [6.713, 8.038, 22.027], [5.592, 2.79, 22.315], [7.032, 9.788, 23.842], [6.617, 1.198, 19.44], [4.46, 8.75, 17.584], [5.594, 9.788, 22.316], [0.897, 10.257, 15.553], [9.608, 4.418, 17.673], [0.343, 2.79, 22.312], [8.226, 4.106, 15.422], [8.18, 4.54, 23.415], [1.457, 1.039, 22.024], [1.066, 4.538, 16.697], [0.345, 6.29, 22.315], [10.437, 2.779, 20.19], [4.71, 8.165, 19.535], [4.188, 8.045, 21.834], [4.22, 2.789, 23.784], [1.358, 1.305, 16.721], [9.405, 0.326, 12.275], [8.523, 5.894, 16.461], [2.979, 2.8, 20.169], [8.249, 0.097, 19.448], [9.786, 8.456, 14.62], [3.175, 6.099, 11.805], [8.217, 7.834, 13.536], [1.65, 0.859, 18.694], [0.173, 9.538, 20.19], [10.232, 10.324, 13.959], [6.321, 4.441, 13.994], [6.345, 1.772, 12.832], [7.439, 2.696, 18.186], [5.456, 9.756, 15.359], [4.536, 2.577, 16.702], [1.098, 8.302, 17.628], [10.414, 6.082, 15.762], [4.536, 6.473, 16.122], [8.641, 0.866, 14.97], [7.434, 6.588, 14.822], [6.693, 0.475, 14.333], [6.227, 4.097, 11.831]]}, "structure_after_r2SCAN": {"cell_angstrom": [10.5, 10.5, 29.0], "elements": "O Si O Si O O O Si Si Si Si O O O O O O O Si O O O O O O O O Si Si O O O Si Si Si Si O O O O O Si O Si Si O O Si O O O Si Si Si O O Si O O O O O O O O O O Si Si O O Si O O O O Hf O Hf O Hf O O O O O O O Hf O O O O Hf O Hf Hf Hf Hf Hf O O O O O O O O Hf Hf O O O O O O O O Hf Hf O O Hf O Hf O O Hf O Hf O Hf O O Hf O Hf O Hf Hf O Hf O O Sn O Sn O O O O Sn O O Sn Nd O O O Sn O O Nd O O Sn O", "tags": "11100011011101111000110011011101001011001111000111100000000100000100000112211211111112122112122122112222121111211122211212222222211211212212112211111111111111111111111", "positions_angstrom": [[8.398, 2.663, 11.724], [4.031, 10.073, 15.831], [6.595, 2.344, 9.885], [8.991, 2.382, 6.258], [5.299, 9.043, 7.158], [9.316, 6.219, 5.172], [2.162, 3.821, 12.198], [9.47, 1.63, 11.085], [4.609, 7.704, 7.74], [2.017, 5.188, 11.283], [6.766, 2.803, 11.436], [1.985, 10.22, 10.374], [9.418, 9.768, 7.52], [0.432, 2.319, 11.02], [6.925, 5.66, 9.515], [4.62, 7.048, 13.761], [4.394, 5.11, 9.457], [3.86, 3.095, 8.046], [1.38, 1.75, 6.617], [6.755, 5.609, 5.165], [0.717, 6.121, 11.565], [4.85, 7.597, 9.311], [10.026, 8.776, 5.171], [5.055, 3.831, 5.906], [5.551, 6.854, 11.492], [8.896, 1.081, 9.677], [8.08, 2.36, 7.612], [4.164, 7.38, 12.263], [10.031, 6.857, 10.762], [8.847, 7.199, 11.808], [10.437, 7.407, 7.37], [2.191, 6.497, 15.597], [5.292, 5.45, 5.838], [2.692, 6.386, 6.189], [2.639, 0.842, 9.34], [8.342, 5.941, 8.798], [3.565, 8.894, 12.032], [9.573, 5.638, 9.76], [0.071, 2.704, 6.531], [8.96, 0.892, 5.554], [1.992, 4.619, 9.744], [1.964, 2.324, 11.576], [3.059, 8.976, 15.134], [2.251, 9.911, 11.996], [9.948, 10.167, 6.022], [8.339, 5.241, 7.357], [8.464, 3.611, 5.339], [7.547, 1.518, 8.878], [10.352, 8.2, 9.833], [2.223, 1.026, 12.57], [7.144, 9.894, 12.826], [4.161, 2.634, 6.524], [5.199, 0.071, 7.672], [8.218, 5.172, 5.738], [0.951, 0.298, 6.019], [2.693, 2.35, 5.852], [10.4, 7.28, 5.739], [2.547, 5.174, 7.282], [3.906, 0.121, 8.651], [1.165, 9.257, 13.018], [8.208, 7.57, 8.639], [5.4, 6.366, 7.205], [3.919, 6.022, 5.155], [6.625, 0.3, 8.38], [1.715, 1.569, 8.181], [3.002, 2.068, 10.354], [4.995, 1.237, 6.546], [9.597, 8.398, 8.37], [3.162, 4.442, 8.61], [3.12, 7.67, 7.083], [1.366, 6.71, 5.338], [5.482, 6.199, 9.96], [4.445, 4.877, 17.841], [1.622, 10.373, 23.429], [1.623, 6.875, 23.433], [1.344, 5.264, 18.262], [9.956, 5.242, 19.17], [1.621, 3.372, 23.429], [3.273, 1.485, 19.378], [8.078, 6.22, 19.332], [9.966, 1.45, 19.113], [3.41, 1.107, 15.906], [2.464, 3.509, 16.371], [2.932, 7.35, 18.991], [4.699, 4.588, 15.108], [4.027, 5.125, 21.42], [9.752, 1.862, 17.2], [9.277, 5.13, 21.418], [2.773, 8.624, 23.005], [2.818, 9.958, 19.463], [6.355, 2.299, 15.56], [9.281, 8.623, 21.42], [5.217, 6.602, 19.742], [2.77, 1.623, 23.002], [6.548, 1.626, 21.616], [3.214, 5.242, 19.334], [0.187, 10.373, 21.9], [5.438, 6.874, 21.904], [1.367, 8.647, 18.998], [8.389, 8.28, 19.197], [9.274, 1.629, 21.417], [1.302, 5.125, 21.615], [9.314, 10.377, 23.368], [9.312, 3.377, 23.369], [5.813, 3.492, 19.885], [9.315, 6.875, 23.375], [6.579, 8.653, 18.877], [8.883, 7.944, 17.392], [1.118, 8.284, 15.215], [6.399, 5.203, 18.685], [6.552, 5.126, 21.614], [0.087, 7.111, 19.772], [4.695, 1.949, 17.976], [0.099, 3.346, 15.386], [4.024, 1.624, 21.419], [6.874, 6.874, 23.432], [4.064, 10.376, 23.377], [6.592, 6.153, 16.954], [8.424, 3.007, 16.044], [8.019, 1.625, 23.001], [5.244, 10.706, 19.782], [4.064, 6.872, 23.373], [8.024, 8.624, 23.003], [1.307, 8.624, 21.613], [2.77, 5.122, 23.003], [6.871, 3.377, 23.43], [6.554, 8.623, 21.615], [5.434, 3.376, 21.903], [6.873, 10.373, 23.43], [6.465, 1.795, 19.052], [4.368, 9.228, 17.236], [5.435, 10.374, 21.904], [0.904, 10.787, 15.302], [9.47, 4.963, 17.242], [0.184, 3.375, 21.9], [8.032, 4.655, 15.04], [8.022, 5.125, 23.003], [1.298, 1.624, 21.613], [0.931, 5.061, 16.238], [0.186, 6.876, 21.904], [10.279, 3.36, 19.782], [4.595, 8.723, 19.177], [4.029, 8.63, 21.422], [4.061, 3.374, 23.372], [1.253, 1.896, 16.363], [9.65, 0.303, 11.988], [8.409, 6.462, 16.079], [2.816, 3.367, 19.748], [8.104, 0.726, 19.023], [9.582, 8.988, 14.494], [3.154, 6.233, 11.718], [8.196, 8.355, 13.215], [1.514, 1.42, 18.303], [0.01, 10.087, 19.742], [10.159, 10.786, 13.84], [6.238, 5.216, 13.585], [5.982, 1.93, 12.574], [7.315, 3.339, 17.854], [5.443, 10.127, 15.055], [4.46, 3.021, 16.252], [1.066, 8.728, 17.113], [10.29, 6.576, 15.322], [4.388, 6.881, 15.981], [8.568, 1.381, 14.601], [7.334, 7.176, 14.492], [6.626, 0.858, 14.082], [6.257, 4.286, 11.614]]}, "notes_on_the_results": {"known_limit": "Where our DFT code holds a lanthanide's 4f shell in the core, it uses pslibrary's PAW files with an added f projector. That projector was set by agreement with VASP, so a repeat in VASP isn't wholly independent. "}, "run_times": ["melt and quench of 2 cells with the learned potential PET-MAD, 64 runs (167 atoms): 2,183 to 5,127 s each on 4 vCPUs (AMD EPYC, Intel Xeon).", "r²SCAN relaxation in our DFT code, 128 runs (167 atoms): 126 to 1,354 s each on 16 vCPUs (AMD EPYC, Intel Xeon).", "HSE06 single point in our DFT code, 3 runs (167 atoms): 932 to 1,155 s each on 16 vCPUs (Intel Xeon)."]}